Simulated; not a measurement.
{"formula": "Zr5Ge4", "space_group": "P4_12_12", "property": "vacancy", "of": {"defect": "Zr vacancy", "site": ["Zr", "4a", 0.1714, 0.1714, 0], "charge": 0}, "method": {"name": "r²SCAN supercell, relaxed in a fixed cell", "program": "dft", "known_error": "In 25 pure metals the vacancy's energy was 0.3 eV from the measured one on average and up to 1.1 eV off; no alloy or metallic compound was checked, and of magnetic compounds only two oxides, whose O vacancies were 0.3 and 0.9 eV too high."}, "notes": ["It is in a supercell of 72 atoms that repeats every 10.3 Å.", "In the compound the chemical potential of Zr is at most its element's, and wherever it is lower, the vacancy costs less by as much.", "An element's sites are numbered in the order in which the structure lists them."], "caution": "The crystal's structure or ground state is in some doubt; see the notes after the results.", "values": {"formation_energy_with_its_atom_put_in_its_element_eV": 2.8, "the_same_with_no_atom_moved_eV": 3.0, "element_as": "ω-Zr (space group P6/mmm, lower in r²SCAN than its usual form)", "change_of_net_moment_muB": 0.0}, "structure": {"cell": {"a": 7.259, "c": 13.199}, "sites": [["Zr", "4a", 0.1714, 0.1714, 0], ["Zr", "8b", 0.0009, 0.3448, 0.2191], ["Zr", "8b", 0.0017, 0.8462, 0.1231], ["Ge", "8b", 0.0394, 0.3022, 0.8162], ["Ge", "8b", 0.1408, 0.799, 0.9218]], "relaxed_in": "r²SCAN", "starting_structure": "a calculated one from the Materials Project"}, "ground_state": {"method": "r²SCAN", "program": "dft", "energy_above_hull_meV_per_atom": 0, "magnetic_order": "none"}, "notes_on_the_results": {"notes": ["Of the sites that DFT relaxed, the cheapest is Zr1.", "Relaxing moves the nearest atoms: 6 Ge by between 0.02 Å inwards and 0.09 Å outwards; 4 Zr by 0.08 Å inwards on average.", "A learned potential (PET-OMat) gave DFT its first guesses, and found no other low minimum by pushing the atoms around this vacancy. Also relaxed: Zr3, 0.35 eV higher (its largest move is Ge's 0.16 Å); Zr2, 0.75 eV higher (its largest move is Ge's 0.18 Å). That comparison is only on the relaxation's coarser k-points.", "The remaining notes are on the crystal's structure and ground state.", "Learned potentials relaxed some other structures of this formula and put them higher, and DFT didn't calculate them, so one may still be lower."]}, "run_times": {"this_property": ["The learned potential PET-OMat, relaxations of a supercell with a vacancy (71 atoms, 3 defect positions): 2.7 min on 16 vCPUs (Intel Xeon).", "r²SCAN relaxation in a fixed cell, 3 runs (18 k-points): from 69 s (72 atoms, 4 steps) to 1.7 min (71 atoms, 5 steps) on 16 vCPUs (AMD EPYC), summing to 4.5 min.", "r²SCAN relaxation in a fixed cell (71 atoms, 18 k-points, 5 steps): 6 s on one H100 GPU.", "r²SCAN single point, 9 runs (71 atoms): from 43 s (18 k-points) to 3.5 min (96 k-points) on 16 vCPUs (AMD EPYC), summing to 20 min.", "r²SCAN single point (71 atoms, 18 k-points, spin-polarised): 6 s on one H100 GPU.", "r²SCAN single point, 2 runs (36 atoms): 34 s (36 k-points) and 2.9 min (192 k-points) on 4 vCPUs.", "Together these used 7.4 vCPU-hours and 11 s of an H100.", "Its runs, timed or not, include those on the perfect crystal, but not any shared ones behind its element's energy."]}}